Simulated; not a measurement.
{"formula": "TiMoP2", "space_group": "Imm2", "property": "optical response and colour of a metal", "method": {"name": "r²SCAN", "program": "dft", "known_error": "In our tests on 21 metals, its reflectance near 633 nm missed the measured one by 4 percentage points in the median, but by 19 to 28 in copper, TiN and AuAl₂, and in an earlier test by 38 in VN."}, "notes": ["The spectrum is that of independent particles, without local fields or spin–orbit coupling. The free electrons' damping isn't calculated, but taken as 0.1 eV. The transitions between bands are smeared by 0.1 eV, and their lifetimes, which would smooth peaks and dips, are left out.", "A reflectance is a flat surface's at normal incidence, and the colour is that of its mirror reflection in daylight. They and ε are means over polarisations. The film is free-standing and has that mean ε, and the sunlight is AM1.5G. The sphere is far smaller than the wavelength, and a value for a range is a mean over photon energy.", "The lowest plasmon is taken as the first energy at which ε₁ rises through zero with an ε₂ under 2, or under 5 if that zero is sharp. The strongest peak of energy loss can lie far higher. Over 8 eV ε₁ often grazes zero, so the plasmon can be many eV wide, and another zero could have counted. Its energy hasn't been tested against measurement."], "caution": "The crystal's structure or ground state is in some doubt; see the notes after the results.", "values": {"unscreened_plasma_energy_of_free_electrons_eV": 1.69, "least_unscreened_plasma_energy_over_polarisations_eV": 1.09, "polarisation_of_plasmon_and_onset": "along a", "lowest_plasmon_eV": 21.16, "interband_onset_eV": null, "reflectance_percent": {"450 nm": 48, "550 nm": 54, "633 nm": 54, "650 nm": 54}, "permittivity_at_633_nm": {"ε1": 13, "ε2": 27}, "interband_ε2": {"0.5 eV": 45, "0.75 eV": 30, "1 eV": 26, "1.25 eV": 19, "1.5 eV": 19, "2 eV": 27, "3 eV": 16, "5 eV": 13}, "colour_CIELAB": {"L*": 78, "a*": -2, "b*": 5, "C*": 6}, "sunlight_absorbed_by_an_opaque_piece_percent": 48, "daylight_through_a_10_nm_film_percent": 18, "width_of_hyperbolic_range_eV": 0.0, "absorption_of_a_small_sphere_in_water_um2_per_um3": {"400 to 700 nm": 11, "700 to 1350 nm": 3.6}, "mean_interband_ε2_from_800_to_2500_nm": 26}, "structure": {"cell": {"a": 3.2, "b": 3.302, "c": 11.151}, "sites": [["Ti", "2a", 0, 0, 0], ["Mo", "2b", 0, 0.5, 0.246], ["P", "2a", 0, 0, 0.5807], ["P", "2b", 0, 0.5, 0.8323]], "relaxed_in": "r²SCAN", "starting_structure": "a guess, made by putting other elements into another crystal's structure, and relaxing or resizing it with learned potentials"}, "ground_state": {"method": "r²SCAN", "program": "dft", "energy_above_hull_meV_per_atom": 31, "magnetic_order": "none"}, "notes_on_the_results": {"notes": ["The free electrons' plasma energy is 1.69 eV (2.2 along a, 1.6 along b and 1.1 along c). The plasmon is given for light polarised along a, where the crystal conducts best. That polarisation's ε₁ first rises through zero at 0.22 eV, but with an ε₂ of 151 that is too damped to count as a plasmon. The lowest zero that is sharp, or has little loss, is the plasmon at 21.16 eV.", "Up to 8 eV, the mean ε₂ of the transitions between bands has a local peak of 27 at 2.0 eV. For light polarised along a, the ε₂ of the transitions between bands is already over 1 at 0.3 eV, the lowest energy that is looked at, so no onset is given. A clear window, in which it stays under 1 just above the plasmon, is looked for only where the plasmon lies under 5 eV.", "At 633 nm, depending on the polarisation, it reflects 58% along a, 49% along b and 55% along c, a contrast of 8 points by the unrounded values.", "Between 0.5 and 5 eV, a small sphere of it in water absorbs with its most prominent peak at 3.32 eV, where its cross-section for each volume is 23 μm² per μm³ and ε is 2.7 + 12i for the polarisation that absorbs most. By 5 eV that cross-section has risen further, to 33. The sphere's plasmon needs ε₁ near −3.5 and a small ε₂.", "From 5.40 eV to 6.48 eV, ε₁ is negative for one polarisation and positive for another, and that is the widest of several such stretches. But to count as hyperbolic it has to be larger in size than ε₂ in both, and no such range is 0.05 eV wide. Within that stretch it comes nearest at 6.38 eV, where ε is −1.6 + 12i along a, −2.3 + 12i along b and 2.2 + 12i along c.", "The remaining notes are on the crystal's structure and ground state.", "Learned potentials relaxed some other structures of this formula and put them higher, and DFT didn't calculate them, so one may still be lower."]}, "run_times": {"this_property": ["r²SCAN single point with independent-particle optics (4 atoms, 1,125 k-points, 48 bands, k·p interpolation between the k-points): 29 s on 4 vCPUs (AMD EPYC)."]}}